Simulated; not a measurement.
{"formula": "Sr8PtSi2O14", "space_group": "C2", "property": "point defect", "of": {"defect": "O vacancy", "site": ["O", "4c", 0.0383, 0.5033, 0.7598]}, "method": {"name": "DD-RSH-CAM supercell at one k-point, with the atoms held where r²SCAN left them after a search in PBEsol, and corrected for its size", "program": "VASP 6.6.1, with our DFT code for the band gap and the permittivities, and pydefect 0.10.1 for the correction", "known_error": "Seven anion vacancies' levels were 0.2 eV from measured ones on average."}, "notes": ["The remaining notes are on the crystal's structure and ground state.", "In our tests on compounds of Rh, Ir, Pd, Pt or Au with oxygen or a halogen, the gap in r²SCAN was typically 30 to 50% narrower than HSE06's, which may itself be too wide."], "caution": "Some of these results are doubtful; see the notes after them.", "values": {"host_band_gap_eV": 6.02, "stable_charges": [1, 0], "further_charges_may_be_stable": true, "transition_levels": [{"charges": "+1/0", "above_valence_band_eV": 1.96, "below_conduction_band_eV": 4.05}]}, "structure": {"cell": {"a": 18.93, "b": 5.729, "c": 7.183, "beta": 110.54}, "sites": [["Sr", "4c", 0.0225, 0, 0.8007], ["Sr", "4c", 0.0924, 0.4808, 0.4596], ["Sr", "4c", 0.167, 0.5014, 0.9956], ["Sr", "4c", 0.1852, 0.9958, 0.292], ["Pt", "2a", 0, 0.5003, 0], ["Si", "4c", 0.1712, 0.9787, 0.7063], ["O", "4c", 0.0383, 0.5033, 0.7598], ["O", "4c", 0.0802, 0.261, 0.1414], ["O", "4c", 0.0799, 0.7381, 0.1406], ["O", "4c", 0.0874, 0.0205, 0.541], ["O", "4c", 0.1737, 0.0283, 0.9315], ["O", "4c", 0.1974, 0.7086, 0.6965], ["O", "4c", 0.2302, 0.1551, 0.6565]], "relaxed_in": "r²SCAN", "starting_structure": "a calculated one from the Materials Project"}, "ground_state": {"method": "r²SCAN", "program": "our DFT code", "energy_above_hull_meV_per_atom": 3, "magnetic_order": "none"}, "notes_on_the_results": {"notes": ["Charges from +2 to 0 were calculated, in a supercell of 100 atoms whose images lie 10.1 Å apart. There, at one mean-value k-point, away from Γ, VASP relaxed nine defect structures with PBEsol, and then, with r²SCAN, the best at each charge that the defect held. A relaxation stops, often at its first step in the second functional, once it is predicted to gain under 4 meV more in the first or 8 meV in the second, and that gain is counted. One that runs out of steps may have up to 50 meV left. The size correction (after Kumagai and Oba) uses a static permittivity of 12.1 to 19.3 by axis. Of three sites it is on the one that is lowest at a charge of +2, by 1.49 and 1.49 eV in PBEsol. Its other charges were started only there, and on another site its levels may differ. Of the seven sites that O has, only three were calculated.", "VASP then ran DD-RSH-CAM on three of the defect's structures and on the perfect cell, with the atoms held. Those are the states that were stable in r²SCAN or might become so, and the hybrid hasn't tested any other charge. The valence-band top is the perfect cell's highest level, moved by r²SCAN's step from its k-point to the true top, and the gap of 6.0 eV is DD-RSH-CAM's by our DFT code. These values leave out spin–orbit coupling, which narrows the ground state's gap by 0.10 eV. DD-RSH-CAM's share of exact exchange falls from 100% at short range to 29% at long range, which is the inverse of the crystal's electronic permittivity, and is half way between at 0.3 Å. Where a band edge is made of d levels whose shell isn't full, DD-RSH-CAM's gap can be far too wide: by 1 to 3 eV in the monoxides from MnO to NiO (Liu et al., 2020, J. Phys.: Condens. Matter 32, 015502). In our tests it is 0.7 eV too wide in TiO₂, whose shell is empty, and in LiCoO₂, whose cobalt has no moment, it is 6.5 eV where HSE06 gives 4.2.", "As the Fermi level rises through the gap, the defect's charge goes from +1 to 0. (+1/0) lies 1.96 eV above the valence-band top and 4.05 eV below the conduction-band bottom. No negative state was found to be stable in the gap.", "Counting from the valence-band top, the study from r²SCAN's energies, in HSE06's gap of 4.0 eV, has (+1/0) at 1.09 eV. That puts (+1/0) 2.94 eV below HSE06's conduction-band bottom.", "At a charge of +1, with one unpaired electron and 65% of the atoms' spin on one Pt, its nearest Pt (at first 2.09 Å away) moves about 0.25 Å inwards, and its 2 nearest Sr (at first 2.43 Å away) move about 0.1 Å outwards. At a charge of 0, its nearest Pt (at first 2.09 Å away) moves about 0.3 Å inwards, and its 2 nearest Sr (at first 2.43 Å away) move about 0.1 Å outwards.", "At a charge of +2, DD-RSH-CAM leaves a force of 1.6 eV/Å, net of any in the perfect cell, on an atom of a localised state that misses being stable by 0.38 eV, so that state might gain up to some tenths of an eV by relaxing.", "No run was made at a negative charge, since the search stops where PBEsol shows no level of the defect's own for more electrons, so such a state isn't ruled out."]}, "run_times": {"this_property": ["Our DFT code, r²SCAN DFPT permittivity and Born charges with their ground state (25 atoms, 48 k-points, further k-points of its own for the field's response): 26 s on 16 vCPUs (AMD EPYC).", "Our DFT code, RPA@r²SCAN dielectric matrix at one q-point with its ground state (25 atoms, 4 k-points, 1,522 empty bands, 150 eV screening cutoff): 87 s on 16 vCPUs (AMD EPYC).", "Our DFT code, DD-RSH-CAM single point (25 atoms, 36 k-points): 3.8 min on 16 vCPUs (AMD EPYC).", "Our DFT code, DD-RSH-CAM's screened stand-in single point with band energies (25 atoms, 36 k-points, bands at 3 k-points): 5.8 min on 16 vCPUs (AMD EPYC).", "Our DFT code, r²SCAN single point (25 atoms, 24 k-points): 17 s on 4 vCPUs (AMD EPYC).", "Our DFT code, HSE06 single point with band energies (25 atoms, 36 k-points, bands at 3 k-points): 3.5 min on 16 vCPUs (AMD EPYC).", "Our DFT code, r²SCAN single point with band energies (25 atoms, 48 k-points, bands at 4 k-points): 38 s on 4 vCPUs (AMD EPYC).", "Our DFT code, r²SCAN DFPT Γ-point phonons, permittivity and Born charges with their ground state (25 atoms, 48 k-points, further k-points of its own for the field's response): 2.1 min on 16 vCPUs (AMD EPYC).", "pydefect, finite-size charge corrections, 11 runs: 2 to 3 s each on 4 vCPUs, summing to 25 s.", "Its runs, timed or not, include those on the perfect crystal, and the semilocal search for the defect's structures."]}}